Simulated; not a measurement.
{"formula": "BaCe4S8", "space_group": "C2/m", "property": "relaxed structure and formation energy", "method": {"name": "r²SCAN+rVV10", "program": "dft", "known_error": "On compounds with a large volume per atom in our tests, it missed measured formation enthalpies by 0.06 eV per atom and volumes by 1.7% on average. Its competing phases and elements may have used any of our builds. Put on one zero, their energies agreed within 0.13 meV per atom in nine of ten, but about one magnetic run in fifty ended in another state."}, "notes": ["A learned potential took the relaxation's first steps, and DFT finished it. No distortion of lower symmetry was looked for, except any that an order of spins or orbitals brings, so the crystal may be unstable against one.", "The hull is built from a list of measured and predicted phases of these elements, in the same method. Most of those were relaxed by a learned potential and then loosely by DFT, which in a few left the potential's cell as it was.", "The states at the Fermi level are averaged over about 0.1 eV.", "A label such as Ce1 counts that element's sites, in the structure's order.", "The formation energy is relative to bcc Ba, fcc Ce and orthorhombic S₈.", "Our list of phases has no other structure of this formula, so none was compared.", "r²SCAN leaves the 4f electron of trivalent Ce at the Fermi level, which can make an insulator a metal. A partly filled 4f shell has several states in r²SCAN, and a calculation can end in one that is up to 0.1 eV per atom above the lowest.", "r²SCAN+rVV10 can give a metal moments that are too large, or that the real one lacks, and can choose the wrong order.", "The moment on Ce is the spin alone, without the orbital moment, which opposes the spin and is usually larger."], "caution": "Some of these results are doubtful; see the notes after them.", "structure": {"cell": {"a": 14.277, "b": 8.279, "c": 10.03, "beta": 133.62}, "sites": [["Ba", "2a", 0, 0, 0], ["Ce", "4h", 0, 0.2545, 0.5], ["Ce", "4i", 0.2774, 0, 0.5532], ["S", "4i", 0.0072, 0, 0.3243], ["S", "4i", 0.4738, 0, 0.2895], ["S", "8j", 0.2365, 0.2269, 0.3048]], "relaxed_in": "r²SCAN+rVV10", "before_relaxation": {"source": "a calculated one from the Alexandria database", "space_group": "C2/m", "cell": {"a": 14.346, "b": 8.32, "c": 10.18, "beta": 133.49}, "sites": [["Ba", "2a", 0, 0, 0], ["Ce", "4h", 0, 0.2541, 0.5], ["Ce", "4i", 0.2757, 0, 0.5494], ["S", "4i", 0.0081, 0, 0.3265], ["S", "4i", 0.4767, 0, 0.2967], ["S", "8j", 0.2372, 0.2273, 0.3081]]}}, "values": {"formation_energy_eV_per_atom": -2.154, "energy_above_hull_meV_per_atom": 141, "cohesive_energy_eV_per_atom": 5.56, "band_gap_eV": 0.0, "states_at_fermi_level_per_eV_per_atom": 1.58, "unenhanced_sommerfeld_coefficient_mJ_per_K2_per_mol_of_atoms": 3.72, "density_g_per_cm3": 3.69, "volume_Å3_per_atom": 33.01, "magnetic_order": "antiferromagnetic", "kind_of_order_is_decided_in_this_method": false, "net_moment_μB_per_formula_unit": 0.0, "dimensions_of_bonding": 3, "is_polar": false, "nearest_neighbours_Å": {"Ce–S": 2.72, "Ba–S": 3.17}, "neighbours": {"Ba": "6 S (4 at 3.17 and 2 at 3.18 Å)", "Ce1": "6 S (2 at 2.76, 2 at 2.79 and 2 at 2.80 Å) [CeS₆ octahedron, angles 82 to 103°]", "Ce2": "6 S at 2.72 to 2.84 Å [CeS₆ octahedron, angles 82 to 110°]", "S1": "3 Ce (2 at 2.79 and 1 at 2.82 Å) and 1 Ba at 3.18 Å", "S2": "3 Ce (1 at 2.72 and 2 at 2.76 Å)", "S3": "3 Ce (1 at 2.75, 1 at 2.80 and 1 at 2.84 Å) and 1 Ba at 3.17 Å"}, "lowest_mixture_of_other_formulas": [{"formula": "Ce3S5", "space_group": "Pnma", "share_of_atoms": 0.41, "formation_energy_eV_per_atom": -2.321, "structure_is_by_analogy": true}, {"formula": "BaCe2S5", "space_group": "P2_1/c", "share_of_atoms": 0.41, "formation_energy_eV_per_atom": -2.202, "structure_is_by_analogy": true}, {"formula": "BaCe2S4", "space_group": "Pnma", "share_of_atoms": 0.179, "formation_energy_eV_per_atom": -2.45, "structure_is_by_analogy": true}], "energy_above_that_mixture_meV_per_atom": 141}, "notes_on_the_results": {"notes": ["Through its 6 S, Ba shares faces with 2 Ce, and corners with 12 Ce. Through its 6 S, Ce1 shares edges with 6 Ce, and corners with 4 Ba. Through its 6 S, Ce2 shares a face with 1 Ba, edges with 6 Ce, and corners with 2 Ba.", "The magnetic order is undecided, since the lowest states are too close to rank with confidence."]}, "run_times": {"relaxation_and_ground_state": ["The learned potential PET-MAD, first guess at the structure, which DFT may not use (13 atoms): 11 s on 4 vCPUs (AMD EPYC).", "r²SCAN+rVV10 single point (13 atoms, 24 k-points, spin-polarised): 36 s on 4 vCPUs (Intel Xeon).", "r²SCAN+rVV10 single point, 32 runs: from 7 s (13 atoms, 96 k-points, light settings) to 3.1 min (52 atoms, 64 k-points, spin-polarised) on 16 vCPUs, summing to 23 min.", "r²SCAN+rVV10 relaxation, 7 runs (spin-polarised): from 28 s (13 atoms, 256 k-points, 2 steps) to 10 min (52 atoms, 64 k-points, 5 steps) on 16 vCPUs, summing to 25 min.", "r²SCAN+rVV10 single point (13 atoms, 256 k-points, spin-polarised): 7.8 min on 16 vCPUs (Intel Xeon).", "r²SCAN+rVV10 single point with band energies (52 atoms, 64 k-points, bands at 42 k-points, spin-polarised): 10 min on 16 vCPUs (Intel Xeon).", "Together these used 18 vCPU-hours."]}}